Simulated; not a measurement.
{"formula": "Pd3SnO6", "space_group": "Cmmm", "property": "Bader charges", "method": {"name": "r²SCAN, with Bader's analysis of the density", "program": "our DFT code", "known_error": "In our tests on over 100 crystals, our DFT code's and VASP's mean charges of an element differed by 0.01 e in the median, and by about 0.3 e at most, in perchlorates, where our DFT code's match a calculation with all the electrons."}, "notes": ["Sites are numbered by element in the order of the structure's list, and are given only where an element's atoms differ by 0.05 e or more.", "A Bader charge is not an oxidation state: in a salt it's usually smaller, and in an alloy it also counts how the atoms share the space.", "Our own script averages the atoms' charges, and gives any maximum of the density on a bond between two like atoms of a non-metal or metalloid to those atoms.", "Electrons between the atoms, as in an electride, count as an atom's unless the density has a maximum there.", "The values leave out spin–orbit coupling.", "The remaining notes are on the crystal's structure and ground state.", "Without a U, r²SCAN can turn an insulating oxide or halide with moments into a metal.", "r²SCAN can give a metal moments that are too large, or that the real one lacks, and can choose the wrong order."], "structure": {"cell": {"a": 6.995, "b": 10.01, "c": 3.34}, "sites": [["Pd", "2a", 0, 0, 0], ["Pd", "4f", 0.25, 0.25, 0.5], ["Sn", "2b", 0.5, 0, 0], ["O", "4j", 0, 0.3648, 0.5], ["O", "8p", 0.2162, 0.1258, 0]], "relaxed_in": "r²SCAN", "starting_structure": "a calculated one from the Alexandria database"}, "values": {"mean_charges_e": {"Pd": 1.16, "Sn": 2.43, "O": -0.98}, "charges_of_unlike_sites_e": {"Pd1": 0.97, "Pd2": 1.25, "O1": -1.07, "O2": -0.94}, "mean_basin_volumes_Å3": {"Pd": 14.2, "Sn": 10.8, "O": 10.6}}, "ground_state": {"method": "r²SCAN", "program": "our DFT code", "energy_above_hull_meV_per_atom": 114, "magnetic_order": "antiferromagnetic"}, "run_times": {"this_property": ["Our DFT code, r²SCAN single point with Bader charges (20 atoms, 384 k-points, spin-polarised): 50 s on 16 vCPUs (AMD EPYC)."]}}